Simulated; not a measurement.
{"formula": "Na4Np3VS8", "space_group": "R-3m", "property": "Bader charges", "method": {"name": "r²SCAN, with Bader's analysis of the density", "program": "our DFT code", "known_error": "In our tests on over 100 crystals, our DFT code's and VASP's mean charges of an element differed by 0.01 e in the median, and by about 0.3 e at most, in perchlorates, where our DFT code's match a calculation with all the electrons."}, "notes": ["A Bader charge is not an oxidation state: in a salt it's usually smaller, and in an alloy it also counts how the atoms share the space.", "Our own script averages the atoms' charges, and gives any maximum of the density on a bond between two like atoms of a non-metal or metalloid to those atoms.", "Electrons between the atoms, as in an electride, count as an atom's unless the density has a maximum there.", "The values leave out spin–orbit coupling.", "The remaining notes are on the crystal's structure and ground state.", "A partly filled 5f shell has several states in r²SCAN, and a calculation can end in one that is up to 0.1 eV per atom above the lowest, with another gap and another ranking of the magnetic orders.", "The ground state's moments on neptunium are the spins alone, without the orbital moments that spin–orbit coupling brings. The real moments on neptunium, and their order, may be quite different, or they may vanish.", "Without a U, r²SCAN can turn an insulating sulfide or selenide with moments into a metal, as r²SCAN did GaV₄S₈ in our tests, though most such metals had no gap in HSE06 either.", "r²SCAN can give a metal moments that are too large, or that the real one lacks, and can choose the wrong order."], "caution": "The crystal's structure or ground state is in some doubt; see the notes after the results.", "values": {"mean_charges_e": {"Na": 0.86, "Np": 1.93, "V": 1.34, "S": -1.32}, "mean_basin_volumes_Å3": {"Na": 9.3, "Np": 19.9, "V": 12.7, "S": 31.2}}, "structure": {"cell": {"a": 7.895, "c": 19.971}, "sites": [["Na", "3a", 0, 0, 0], ["Na", "9e", 0.5, 0, 0], ["Np", "9d", 0.5, 0, 0.5], ["V", "3b", 0, 0, 0.5], ["S", "6c", 0, 0, 0.2453], ["S", "18h", 0.1607, 0.8393, 0.5751]], "relaxed_in": "r²SCAN", "starting_structure": "a calculated one from the Alexandria database"}, "ground_state": {"method": "r²SCAN", "program": "our DFT code", "energy_above_hull_meV_per_atom": 20, "magnetic_order": "ferrimagnetic", "kind_of_order_is_decided_in_this_method": false}, "notes_on_the_results": {"notes": ["The remaining notes are on the crystal's structure and ground state.", "The magnetic order is undecided, since the lowest states are too close to rank with confidence.", "The ground state's Fermi level lies about 0.3 eV below a gap of about 0.5 eV, with 1 hole between them for every 16 atoms. r²SCAN puts the filled 5f levels of neptunium too high and the empty ones too low, which can close a gap, and then makes its magnetic order unreliable."]}, "run_times": {"this_property": ["Our DFT code, r²SCAN single point with Bader charges (16 atoms, 784 k-points, spin-polarised): 3.5 min on 16 vCPUs (Intel Xeon)."]}}